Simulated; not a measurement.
{"formula": "AgCuHgSiSe4", "space_group": "I-4", "property": "point defect", "of": {"defect": "Al on Si's site"}, "method": {"name": "r²SCAN supercell at one k-point, searched from several starting structures in PBEsol, corrected for its size, and set against HSE06's band edges", "program": "VASP 6.6.1, with our DFT code for the band edges and the permittivity, and pydefect 0.10.1 for the correction", "known_error": "Twenty-four acceptors' levels were 0.26 eV from measured ones on average, and mostly too deep; formation energies were 0.5 eV off for Schottky and Frenkel pairs, nearly all in halides, and a like calculation of neutral oxygen vacancies was 0.8 eV off."}, "notes": ["Only the nearest neighbours are listed, so longer bonds may be left out.", "The remaining notes are on the crystal's structure and ground state.", "r²SCAN puts Cu's and Ag's filled d levels too high, so such a compound's gap is typically 0.6 to 1.1 eV too narrow, and can close."], "caution": "Some of these results are doubtful; see the notes after them.", "structure": {"cell": {"a": 5.864, "c": 11.209}, "sites": [["Ag", "2a", 0, 0, 0], ["Cu", "2b", 0, 0, 0.5], ["Hg", "2c", 0, 0.5, 0.25], ["Si", "2d", 0, 0.5, 0.75], ["Se", "8g", 0.2034, 0.2641, 0.6251]], "relaxed_in": "r²SCAN", "starting_structure": "a calculated one from the Open Quantum Materials Database"}, "values": {"host_band_gap_eV": 0.85, "stable_charges": [0, -1], "transition_levels": [{"charges": "0/-1", "above_valence_band_eV": 0.04, "below_conduction_band_eV": 0.81, "kind": "shallow acceptor"}], "formation_energy_with_fermi_level_at_valence_band_top_eV": {"0": 0.93, "-1": 0.97}, "formation_energy_with_fermi_level_in_mid_gap_eV": 0.54, "growth_for_these_energies": {"favours_the_defect": "most", "chemical_potentials_from_elements_at_0_K_eV": {"Al": -1.97, "Si": -0.59}, "in_equilibrium_with": ["the phases into which the crystal would decompose, in its place", "solid Ag₈SiSe₆ from Alexandria", "solid Hg₂SiSe₄ (structure by analogy)", "solid Cu₂HgSiSe₄ from the Materials Project", "solid AgAlSe₂ from the Materials Project", "solid Cu₃SiSe₄ from OQMD"]}}, "ground_state": {"method": "r²SCAN", "program": "our DFT code", "energy_above_hull_meV_per_atom": 8, "magnetic_order": "none"}, "notes_on_the_results": {"notes": ["Charges from +1 to −1 were calculated, in a supercell of 48 atoms whose images lie 10.8 Å apart. There, at one mean-value k-point, away from Γ, VASP relaxed six defect structures with PBEsol, and then, with r²SCAN, the best at each charge that the defect held. A relaxation stops, often at its first step in the second functional, once it is predicted to gain under 4 meV more in the first or 8 meV in the second, and that gain is counted. One that runs out of steps may have up to 50 meV left. The size correction (after Kumagai and Oba) uses a static permittivity of 11.9 to 18.4 by axis, from our DFT code's perturbation theory with r²SCAN. That functional gives this crystal a direct gap of only 0.17 eV, so the permittivity is a rough one, from a coarse k-mesh that avoids the points of high symmetry.", "Aligned by the mean electrostatic potential, HSE06's valence-band top lies 0.51 eV below r²SCAN's, and its conduction-band bottom 0.17 eV above r²SCAN's, whose gap is 0.17 eV with the supercell's settings. These values leave out spin–orbit coupling, which narrows the ground state's gap by 0.04 eV. Unless it is said below, a deep level stays put while those edges move, so its depth changes by that edge's shift.", "The level (0/−1) is shallow: no deeper state of its hole was found by a search that began in PBEsol, and a hydrogen-like model with a calculated band mass of 0.66 free-electron masses binds it by roughly 0.036 eV.", "At a charge of −1, it has 4 Se at 2.38 Å, where Si had 4 Se at 2.30 Å.", "These energies put the crystal 8 meV per atom above its competing phases of other formulas, which is within the functional's error, so it is taken as level with them, which narrows the chemical potentials' range or fixes them."]}, "run_times": {"this_property": ["Our DFT code, r²SCAN single point (8 atoms, 4×4×4 k-mesh): 10 s on 4 vCPUs (AMD EPYC).", "Our DFT code, HSE06 single point with band energies, 2 runs (8 atoms, 75 k-points): 58 s (bands at 2 k-points) and 87 s (bands at 3 k-points) on 16 vCPUs (AMD EPYC).", "Our DFT code, HSE06 single point (8 atoms, 75 k-points): 43 s on 16 vCPUs (AMD EPYC).", "Our DFT code, r²SCAN single point with band energies (8 atoms, 5×5×5 k-mesh, bands at 4 k-points): 13 s on 4 vCPUs (AMD EPYC).", "Our DFT code, r²SCAN DFPT permittivity and Born charges with their ground state (8 atoms, 4×4×4 k-mesh): 3.9 min on 16 vCPUs (AMD EPYC).", "Our DFT code, r²SCAN DFPT Γ-point phonons with their ground state (8 atoms, 4×4×4 k-mesh): 9.1 min on 16 vCPUs (AMD EPYC).", "pydefect, finite-size charge corrections, 5 runs: 2 to 3 s each on 4 vCPUs (AMD EPYC), summing to 14 s.", "Its runs, timed or not, include those on the perfect crystal, and any on an element, but not those behind its hull of competing phases."]}}